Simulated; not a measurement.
{"property": "hyperfine couplings of a paramagnetic defect, as ESR and ENDOR would see them", "host": "4H-SiC", "formula": "SiC", "defect": "F on a site of C next to P on a site of Si", "symbol": "F_C–P_Si", "charge": 1, "spin_S": "1/2", "lies_on": "the hexagonal site of Si and the quasi-cubic site of C", "method": "Every coupling is calculated by DFT, and not measured, in the plane-wave PAW program VASP 6.6.1 (a patched build), with the tensors as in Szász, Hornos, Marsman and Gali (Phys. Rev. B 88, 075202). Each is under its method's name: the screened hybrid HSE06; DD-PBE0, an unscreened hybrid with a share of 1/ε∞ = 0.151 of exact exchange (with ε∞ from r²SCAN in our DFT code); the meta-GGA r²SCAN; or the GGA PBEsol. With less exact exchange a trapped carrier tends to spread further. The cell has 160 sites, on r²SCAN's lattice from our DFT code, with the Γ point alone, a cutoff of 400 eV and the PAW files C, F, P_GW and Si_GW. The starting structure and the spin came from an earlier search over sites, shapes and spins, in r²SCAN and HSE06 in our DFT code. HSE06 relaxed it at that spin, aiming at forces under 0.05 eV/Å. Each method was then made self-consistent at that one structure and spin, from HSE06's orbitals. To show the one k-point's error, which is probably smaller in the hybrids, PBEsol was also run on a 2×2×2 Monkhorst–Pack mesh. The contact term includes VASP's perturbative term for the core's polarisation at C and F, which VASP finds with a GGA's potential in every method. It leaves out the frozen core's polarisation at P and Si. The calculation is scalar-relativistic, with no spin–orbit coupling, and so has no g shift and no orbital term. It has no vibrations either. Nuclear spins, moments and abundances are from EasySpin's table, after Stone (IAEA INDC(NDS)-0658 and 0650).", "lab_check": "For nuclei other than transition-metal guests' own, the method passed its check against 73 measured couplings of 45 centres: HSE06's median error in a coupling's size was 7%, with 65 within 30%. DD-PBE0's was 7%, r²SCAN's 10% and PBEsol's 19%. HSE06's median error in 16 measured quadrupole couplings' sizes was 8%, and 58 of 71 centres had the point group of their source's model. Signs weren't checked, and many of the measured values were read from abstracts or from others' tables. Another 8 measured centres have no finished calculation.", "known_error": "In tests in HSE06 on a few centres, the largest coupling of the atom with the most spin changed by up to 7% in a cell twice as large (5 centres, in SiC, AlN, Si₃N₄ and HfO₂), by up to 3% with a higher cutoff and finer grids (9 centres), and by under 1% when relaxed further (10). In the first two of those tests, weaker couplings changed by up to 11% and 6%. All of those were at the Γ point. For five more centres in smaller cells of InGaZnO₄, In₂O₃ and ZnO, three of them at a mean-value point, the higher cutoff and finer grids changed none by over 4%. In narrower gaps the spin reaches further, and the errors are larger: for Se⁺ in Si, in PBEsol, 512 sites on a mesh changed the nearest Si's coupling by about 20%, and a weaker one by over a factor of two. Each PAW file was tested on a few small radicals or free ions, against all-electron X2C in PySCF in the same functional, with the coupling's operator by our own code. Each isotope below has VASP's error in a for the worst test with s-like spin, and for the worst with pure p or d spin, whose a comes from polarisation alone, where there was such a test. Those errors are percentages of the all-electron HSE06 value, and a positive one lies on the side away from zero. With p or d spin, much of r²SCAN's and PBEsol's difference from HSE06 in a is this error in the core's treatment, so b and the atoms' spins compare the functionals more fairly. The field gradients weren't tested in that way. Quadrupole couplings of B, Zn, Ga, Ge and In may be somewhat off. Searching 61 defects again, with three times the random moves, found a lower state at 7 of their 183 stable charges (4%).", "definitions": "Couplings are for H = S·A·I, with the state's whole spin S, and include the sign of the isotope's magnetic moment. The isotropic part a is the contact term. The axial part b is half of the dipolar principal value of largest size, so an axial tensor has a + 2b along its axis and a − b across it. At g = 2, 28.0 MHz splits a line by 1 mT. Vzz is the electric field gradient's principal value of largest size, and η is |Vxx − Vyy|/|Vzz|. In the methods other than HSE06, b and Vzz are from the principal values whose axes lie nearest to HSE06's. An atom's spin is the net spin, in electrons, of all the space that is nearer to it than to any other atom, so a vacancy's is shared among its neighbours. The parts by angular momentum are those within its PAW sphere, which misses much of a diffuse orbital and can take in some of a neighbour's. Places are in Å from the defect's middle. They and the axes are in the Cartesian frame of the primitive cell below. A small v is a vacancy.", "structure_in_HSE06": {"in_words": "One P lies on a 4-fold site of Si, with 3 C at 1.84 to 1.87 Å. One F lies 0.84 Å from a 4-fold site of C, with 2 Si at 1.77 Å. Those two atoms are 2.62 Å apart.", "atoms_as_element_x_y_z_spin": ["P 1.12 0.33 0.59 0.08", "F -1.12 -0.33 -0.59 0.07", "Si -0.56 -0.53 -2.25 0.01", "Si -2.23 0.43 0.55 0.02", "C 2.62 -0.52 -0.05 0.01", "C 1.11 0.35 2.44 0.00", "C 1.09 2.09 -0.06 0.03", "C -2.08 -1.46 -2.66 0.00", "C -3.63 -0.56 -0.09 0.00", "Si -0.46 -2.50 0.63 0.43"]}, "spin_on_all_atoms_by_element": {"HSE06": {"C": 0.21, "F": 0.07, "P": 0.08, "Si": 0.63}, "DD-PBE0": {"C": 0.22, "F": 0.07, "P": 0.09, "Si": 0.62}, "r²SCAN": {"C": 0.21, "F": 0.07, "P": 0.08, "Si": 0.64}, "PBEsol": {"C": 0.25, "F": 0.06, "P": 0.1, "Si": 0.59}, "PBEsol on the mesh": {"C": 0.25, "F": 0.06, "P": 0.09, "Si": 0.59}}, "isotopes": {"³¹P": {"I": "1/2", "γ/2π_MHz/T": 17.251, "natural_abundance_percent": 100.0, "tests_on_radicals": {"with s-like spin": {"all_electron_a_in_HSE06_MHz": 1159, "VASP's_error_percent": {"HSE06": 2, "r²SCAN": -4, "PBEsol": 3}}, "with pure p spin": {"all_electron_a_in_HSE06_MHz": 131, "VASP's_error_percent": {"HSE06": 14, "r²SCAN": -21, "PBEsol": 31}}, "VASP's_error_in_b_in_HSE06_percent": -1}}, "¹⁹F": {"I": "1/2", "γ/2π_MHz/T": 40.078, "natural_abundance_percent": 100.0, "tests_on_radicals": {"with s-like spin": {"all_electron_a_in_HSE06_MHz": 999, "VASP's_error_percent": {"HSE06": -1, "r²SCAN": 7, "PBEsol": 0}}, "with pure p spin": {"all_electron_a_in_HSE06_MHz": 153, "VASP's_error_percent": {"HSE06": 32, "r²SCAN": 205, "PBEsol": 59}}, "VASP's_error_in_b_in_HSE06_percent": 1}}, "²⁹Si": {"I": "1/2", "γ/2π_MHz/T": -8.465, "natural_abundance_percent": 4.6832, "tests_on_radicals": {"with s-like spin": {"all_electron_a_in_HSE06_MHz": -416, "VASP's_error_percent": {"HSE06": 1, "r²SCAN": -5, "PBEsol": 2}}, "with pure p spin": {"all_electron_a_in_HSE06_MHz": -145, "VASP's_error_percent": {"HSE06": 3, "r²SCAN": -15, "PBEsol": 8}}, "VASP's_error_in_b_in_HSE06_percent": -1}}, "¹³C": {"I": "1/2", "γ/2π_MHz/T": 10.708, "natural_abundance_percent": 1.07, "tests_on_radicals": {"with s-like spin": {"all_electron_a_in_HSE06_MHz": 288, "VASP's_error_percent": {"HSE06": 1, "r²SCAN": 9, "PBEsol": 5}}, "with pure p spin": {"all_electron_a_in_HSE06_MHz": 83.2, "VASP's_error_percent": {"HSE06": 5, "r²SCAN": 40, "PBEsol": 19}}, "VASP's_error_in_b_in_HSE06_percent": 3}}}, "about_the_shells": "No symmetry was imposed on the runs. The approximate point group has those of the crystal's operations that keep the nearby atoms within 0.07 Å (0.2 Å in a flexible network, if its bonds match), and the main spins and their couplings within 15%, in HSE06 or on a mesh if one was run. Spins and tensors are averaged over it, since the supercell and its k-point often have less symmetry than the defect. Where they split like nuclei by more than that, the group found is too low. A shell is the nuclei of one element that lie about as far from the defect's middle and whose principal values match within about 5% of the largest, by symmetry or by chance. Its values are their mean, and its place, neighbours and axis are those of one of them. Only the defect's own atoms, those with the most spin and the most strongly coupled are given, and none that lies nearly as close to the defect's image in the next cell. The values are for one frozen structure, whose spin can be gathered on fewer atoms than ESR finds. A real centre that hops or tunnels between like distortions shows their average, and one on another of the host's sites may differ.", "approximate_point_group": "C1", "shells": [{"nucleus": "³¹P", "count": 1, "role": "the defect's own", "place_Å": "1.12 0.33 0.59", "from_the_nearest_atom_with_the_most_spin_Å": 3.23, "neighbours": "3 C at 1.84 to 1.87 Å", "spin_on_each_atom": {"HSE06": 0.083, "DD-PBE0": 0.087, "r²SCAN": 0.085, "PBEsol": 0.098, "PBEsol on the mesh": 0.094}, "spin_in_its_sphere_in_HSE06": {"s": 0.027, "p": 0.038, "d": 0.002}, "isotropic_a_MHz": {"HSE06": 583, "DD-PBE0": 599, "r²SCAN": 609, "PBEsol": 649, "PBEsol on the mesh": 559}, "axial_b_MHz": {"HSE06": 31.4, "DD-PBE0": 31.7, "r²SCAN": 32.2, "PBEsol": 32.7, "PBEsol on the mesh": 31.9}, "principal_values_in_HSE06_MHz": [646, 560, 544], "axis_of_b_in_HSE06": "0.83 0.20 0.52"}, {"nucleus": "¹⁹F", "count": 1, "role": "the defect's own", "place_Å": "-1.12 -0.33 -0.59", "from_the_nearest_atom_with_the_most_spin_Å": 2.58, "neighbours": "2 Si at 1.77 Å", "spin_on_each_atom": {"HSE06": 0.071, "DD-PBE0": 0.069, "r²SCAN": 0.07, "PBEsol": 0.06, "PBEsol on the mesh": 0.064}, "spin_in_its_sphere_in_HSE06": {"s": 0.004, "p": 0.017}, "isotropic_a_MHz": {"HSE06": 436, "DD-PBE0": 426, "r²SCAN": 437, "PBEsol": 390, "PBEsol on the mesh": 351}, "core's_part_of_a_in_HSE06_MHz": -21.5, "axial_b_MHz": {"HSE06": 41.1, "DD-PBE0": 38.9, "r²SCAN": 41.3, "PBEsol": 32.3, "PBEsol on the mesh": 41.0}, "principal_values_in_HSE06_MHz": [519, 402, 389], "axis_of_b_in_HSE06": "0.09 0.90 -0.44"}, {"nucleus": "²⁹Si", "count": 1, "role": "the one with the most spin in HSE06", "place_Å": "-0.46 -2.50 0.63", "neighbours": "3 C at 1.86 to 1.88 Å", "spin_on_each_atom": {"HSE06": 0.434, "DD-PBE0": 0.41, "r²SCAN": 0.437, "PBEsol": 0.338, "PBEsol on the mesh": 0.357}, "spin_in_its_sphere_in_HSE06": {"s": 0.048, "p": 0.181}, "isotropic_a_MHz": {"HSE06": -421, "DD-PBE0": -388, "r²SCAN": -465, "PBEsol": -313, "PBEsol on the mesh": -318}, "axial_b_MHz": {"HSE06": -60.0, "DD-PBE0": -57.0, "r²SCAN": -59.8, "PBEsol": -47.2, "PBEsol on the mesh": -50.4}, "principal_values_in_HSE06_MHz": [-541, -362, -360], "axis_of_b_in_HSE06": "-0.01 0.94 -0.33"}, {"nucleus": "²⁹Si", "count": 1, "place_Å": "1.06 -5.01 0.55", "from_the_nearest_atom_with_the_most_spin_Å": 2.94, "neighbours": "4 C at 1.88 to 1.89 Å", "spin_on_each_atom": {"HSE06": 0.028, "DD-PBE0": 0.028, "r²SCAN": 0.027, "PBEsol": 0.028, "PBEsol on the mesh": 0.026}, "spin_in_its_sphere_in_HSE06": {"s": 0.004, "p": 0.006, "d": 0.005}, "isotropic_a_MHz": {"HSE06": -37.3, "DD-PBE0": -36.4, "r²SCAN": -38.5, "PBEsol": -33.2, "PBEsol on the mesh": -32.8}, "axial_b_MHz": {"HSE06": -2.44, "DD-PBE0": -2.38, "r²SCAN": -2.6, "PBEsol": -2.15, "PBEsol on the mesh": -1.81}, "principal_values_in_HSE06_MHz": [-42.1, -35.3, -34.3], "axis_of_b_in_HSE06": "0.48 0.78 -0.40"}, {"nucleus": "¹³C", "count": 1, "place_Å": "1.09 2.09 -0.06", "from_the_nearest_atom_with_the_most_spin_Å": 4.88, "neighbours": "1 P at 1.87 Å and 3 Si at 1.88 to 1.91 Å", "spin_on_each_atom": {"HSE06": 0.029, "DD-PBE0": 0.03, "r²SCAN": 0.032, "PBEsol": 0.032, "PBEsol on the mesh": 0.031}, "spin_in_its_sphere_in_HSE06": {"s": 0.004, "p": 0.012}, "isotropic_a_MHz": {"HSE06": 30.7, "DD-PBE0": 31.7, "r²SCAN": 35.7, "PBEsol": 34.8, "PBEsol on the mesh": 29.7}, "core's_part_of_a_in_HSE06_MHz": -1.84, "axial_b_MHz": {"HSE06": 2.3, "DD-PBE0": 2.36, "r²SCAN": 2.55, "PBEsol": 2.46, "PBEsol on the mesh": 2.56}, "principal_values_in_HSE06_MHz": [35.3, 28.5, 28.2], "axis_of_b_in_HSE06": "0.36 0.93 -0.09"}, {"nucleus": "²⁹Si", "count": 1, "place_Å": "-2.03 -5.00 0.54", "from_the_nearest_atom_with_the_most_spin_Å": 2.96, "neighbours": "4 C at 1.88 to 1.90 Å", "spin_on_each_atom": {"HSE06": 0.026, "DD-PBE0": 0.026, "r²SCAN": 0.025, "PBEsol": 0.026, "PBEsol on the mesh": 0.028}, "spin_in_its_sphere_in_HSE06": {"s": 0.003, "p": 0.004, "d": 0.006}, "isotropic_a_MHz": {"PBEsol": -19.1, "PBEsol on the mesh": -28.8}, "axial_b_MHz": {"HSE06": -2.0, "DD-PBE0": -1.91, "r²SCAN": -2.13, "PBEsol": -1.6, "PBEsol on the mesh": -1.68}, "principal_values_in_HSE06_MHz": [-28.8, -23.4, -22.2], "axis_of_b_in_HSE06": "-0.48 0.78 -0.39"}, {"nucleus": "²⁹Si", "count": 1, "place_Å": "-0.46 -0.57 3.04", "from_the_nearest_atom_with_the_most_spin_Å": 3.09, "neighbours": "4 C at 1.88 to 1.91 Å", "spin_on_each_atom": {"HSE06": 0.012, "DD-PBE0": 0.012, "r²SCAN": 0.011, "PBEsol": 0.012, "PBEsol on the mesh": 0.013}, "spin_in_its_sphere_in_HSE06": {"s": 0.002, "p": 0.006}, "isotropic_a_MHz": {"HSE06": -20.4, "DD-PBE0": -20.2, "r²SCAN": -21.9, "PBEsol": -19.6, "PBEsol on the mesh": -17.6}, "axial_b_MHz": {"HSE06": -2.29, "DD-PBE0": -2.3, "r²SCAN": -2.24, "PBEsol": -2.31, "PBEsol on the mesh": -2.45}, "principal_values_in_HSE06_MHz": [-25.0, -18.4, -17.8], "axis_of_b_in_HSE06": "0.49 0.86 0.13"}, {"nucleus": "¹³C", "count": 1, "place_Å": "-2.04 -3.23 -0.09", "from_the_nearest_atom_with_the_most_spin_Å": 1.88, "neighbours": "4 Si at 1.88 to 1.89 Å", "spin_on_each_atom": {"HSE06": 0.037, "DD-PBE0": 0.036, "r²SCAN": 0.034, "PBEsol": 0.036, "PBEsol on the mesh": 0.037}, "spin_in_its_sphere_in_HSE06": {"s": 0.001, "p": 0.01}, "isotropic_a_MHz": {"HSE06": 8.75, "r²SCAN": 11.7, "PBEsol": 4.05, "PBEsol on the mesh": 6.18}, "core's_part_of_a_in_HSE06_MHz": -2.09, "axial_b_MHz": {"HSE06": 3.29, "DD-PBE0": 3.28, "r²SCAN": 3.3, "PBEsol": 3.1, "PBEsol on the mesh": 3.09}, "principal_values_in_HSE06_MHz": [15.3, 5.55, 5.36], "axis_of_b_in_HSE06": "0.48 0.88 0.01"}], "agreement_between_methods": {"about": "Each is against HSE06. The overlap is 1 − Σ|s − s′|/Σ(|s| + |s′|) over all atoms, and is 1 where their spins are the same. The counts and the mean are over the shells above that have a principal value of 5 MHz or more in HSE06, and the mean is of the changes' sizes, in the principal value whose axis lies nearest to that of HSE06's largest.", "DD-PBE0": {"overlap_of_the_atoms'_spins": 0.97, "shells_with_the_same_sign_of_a": "8 of 8", "same_strongest_shell": true, "mean_change_in_the_largest_principal_value_percent": 4}, "r²SCAN": {"overlap_of_the_atoms'_spins": 0.98, "shells_with_the_same_sign_of_a": "8 of 8", "same_strongest_shell": true, "mean_change_in_the_largest_principal_value_percent": 7}, "PBEsol": {"overlap_of_the_atoms'_spins": 0.89, "shells_with_the_same_sign_of_a": "8 of 8", "same_strongest_shell": true, "mean_change_in_the_largest_principal_value_percent": 16}}, "host_crystal": {"space_group": "P6_3mc", "primitive_cell_Å": ["3.0779 0.0000 0.0000", "-1.5390 2.6655 0.0000", "0.0000 0.0000 10.0772"], "supercell_matrix": [[0, 4, 0], [2, -1, -1], [-5, -2, 0]], "nearest_image_Å": 12.3}, "run_times": ["a rough start in PBEsol or PBEsol+U, an HSE06 relaxation, and the couplings in HSE06 and then in the three other methods, and in PBEsol on a mesh, in VASP (160 atoms): 2,596 s on 16 vCPUs (Intel Xeon)."]}